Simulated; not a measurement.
{"formula": "YCuGe2", "space_group": "P2_1/m", "property": "electric field gradients and quadrupole couplings", "method": {"name": "r²SCAN", "program": "dft", "known_error": "In our tests on 74 crystals, 83 quadrupole couplings of various elements lay typically 10% from the measured ones, and within 25% four times in five, though small ones can be far off."}, "notes": ["The gradients are for atoms at rest. Vzz is the tensor's principal value of largest size. A coupling is the size of eQVzz/h, for the isotope's tabulated quadrupole moment Q (Stone, IAEA, INDC(NDS)-0833, 2021). A site's number counts its element's sites in the structure's order."], "caution": "Some of these results are doubtful; see the notes after them.", "structure": {"cell": {"a": 4.226, "b": 4.132, "c": 8.704, "beta": 103.28}, "sites": [["Y", "2e", 0.1199, 0.25, 0.2187], ["Cu", "2e", 0.8079, 0.25, 0.4969], ["Ge", "2e", 0.3744, 0.25, 0.6456], ["Ge", "2e", 0.3719, 0.25, 0.9324]], "relaxed_in": "r²SCAN", "starting_structure": "a calculated one from the Alexandria database"}, "values": {"sites": {"Y": {"Vzz_1e21_V_per_m2": 1.05, "asymmetry": 0.19}, "Cu": {"Vzz_1e21_V_per_m2": 0.84, "asymmetry": 0.11, "Vzz_axis": "towards a neighbouring Ge", "isotope": "63Cu", "quadrupole_coupling_size_MHz": 4.48, "highest_NQR_line_MHz": 2.24}, "Ge1": {"Vzz_1e21_V_per_m2": 11.6, "asymmetry": 0.17, "isotope": "73Ge", "quadrupole_coupling_size_MHz": 55.2, "highest_NQR_line_MHz": 9.17}, "Ge2": {"Vzz_1e21_V_per_m2": 5.71, "asymmetry": 0.85, "isotope": "73Ge", "quadrupole_coupling_size_MHz": 27.0, "highest_NQR_line_MHz": 4.23}}}, "ground_state": {"method": "r²SCAN", "program": "dft", "energy_above_hull_meV_per_atom": 64, "magnetic_order": "none"}, "notes_on_the_results": {"notes": ["By Löwdin's projections, Cu's d orbitals hold 9.72 electrons, and dxy + dx²−y² − (dxz + dyz)/2 − dz² is −0.01, with z along the axis of Vzz. These counts move charge from anions to cations, so they compare only between sites with like neighbours, and to about 0.03 electron. A positive imbalance makes Vzz more positive, but uneven p orbitals, which aren't counted, often outweigh it.", "At Y, Ge1 and Ge2, a coarser mesh of k-points may change the gradient by up to a quarter, or by 0.04 × 10²¹ V/m² where it is small.", "Where the asymmetry is near 1, Vzz's sign and axis say little.", "The remaining notes are on the crystal's structure and ground state.", "Another structure of this formula, one built by analogy in space group Cmcm, lies 15 meV per atom below the crystal."]}, "run_times": {"this_property": ["r²SCAN single point with electric field gradients, 2 runs (8 atoms): 18 s (1,200 k-points) and 33 s (2,660 k-points) on 16 vCPUs (AMD EPYC).", "r²SCAN single point (8 atoms, 576 k-points): 16 s on 16 vCPUs (AMD EPYC).", "Together these used 18 vCPU-minutes."]}}